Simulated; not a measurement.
{"material": "amorphous Si₂N₂O", "defect": "O vacancy", "method": "These results are calculated by density functional theory, in the hybrid HSE06 unless a key names another functional. The film is modelled by 6 periodic cells, with no surface, which were chosen from 32 for a low energy, a wide gap and few dangling bonds. First the learned potential PET-MAD-S 1.6 quenched 1 from the melt at about 60 K/ps, with springs to keep hot anions from pairing; learned NEP potentials quenched 5 from the melt at about 4 K/ps and a chosen density, with springs against gas molecules, and the learned PET-MAD-S 1.6 annealed those. r²SCAN then aged each by keeping whichever of over 100 local disturbances lowered it, and r²SCAN+rVV10 relaxed it to zero stress. Plain r²SCAN then relaxed its atoms once more. Each site is a random O atom of a cell. The film only relaxes about the defect, and isn't melted or annealed with it. The search can move the defect by a bond or more, and to another place at each charge. Our plane-wave PAW DFT code relaxed each charge at fixed volume and spin, first in r²SCAN (500 eV) from distorted starts and from the neighbouring charges' structures, and then in HSE06 (450 eV) from the best of those, and at some sites also from the bond that two holes make in the cell with nothing added, at the k-point (¼, ¼, ¼), with Γ too for the band edges. Spin–orbit coupling and zero-point motion are left out. Charged cells have Kumagai and Oba's correction, and vertical levels that of Gake et al., both in our own code, with the film's dielectric constants from perturbation theory in r²SCAN, at Γ in one to three of its cells. A carrier that is trapped away from the defect gets a point charge of its own, even in a neutral cell. Where such a neutral has one pair and no spin, the defect's point charge is shifted by the dipole of the ions' moves. With a distant carrier the correction is rough, and can be off by more than the error stated below.", "known_error": "In our tests, mostly on vacancies, H and main-group guests in oxides and nitrides, a site's thermodynamic level in HSE06 moved by 0.05 eV in VASP at the same structures (root mean square), by 0.2 in a cell four times as large, and by 0.2 with 60% more starts, which moved a mean of six sites by 0.1. Most hardly moved, and a few by 1 eV or more. Those starts moved HSE06's vertical levels by 0.4 eV, and formation energies in both HSE06 and r²SCAN by 0.2, apart from two sites in Si₃N₄. Where we compared them, HSE06's gaps of such cells lay from about 1.5 eV under measured ones (SiO₂ and AlN) to about 1 over (Nb₂O₅), so whether a level near an edge is in a real film's gap isn't settled.", "check_against_measurements": "We found no measured level of an identified defect in an amorphous nitride. In HSE06, eleven vertical levels in amorphous oxides were 0.9 eV from measured absorption, photoemission and detrapping energies (root mean square), which misses our bar of 0.6, though an absorption also has the attraction that these leave out. The error in a change was 1.2 eV, against 2.1 for predicting none. HSE06's thermodynamic levels in two silicate glasses failed against redox potentials in melts: under 80% of pairs were in order, and changes were worse than predicting none. A melt compensates each charge and these cells don't, and the errors follow the defect's charge, by about 1 eV for each unit.", "definitions": "A level is the Fermi level at which two relaxed charges are equal in energy, whatever barrier lies between them. A vertical level keeps the atoms of its first charge, and has no attraction between electron and hole. Each method's edges are its own highest filled and lowest empty levels of the same cell with nothing added. They can be tail states, and they and the film's own traps can lie on the miscoordinated atoms that a fast quench leaves. U is the level at which a charge gains an electron less that at which it loses one. It is given only at sites where every carrier is on or beside the defect, so its mean needn't be the difference of the mean levels. A carrier counts as spread if under about half of it lies in a sphere of 15 atoms' volume. So small a cell can't hold a shallow, hydrogen-like state. A state with no unpaired electron is spin-restricted. Some vertical levels' final states were also tried with two unpaired electrons, of parallel or opposed spins, and the lowest that is on or beside the defect counts. Each method has its own state of each charge, which is the lowest that it found before any correction, except that one with a spread carrier has to be 0.7 eV lower to count, and one with a carrier trapped elsewhere 0.5 eV. Charges that weren't tried can be lower, as the film itself can trap further carriers. A bond is any contact within 0.45 Å of the covalent radii's sum that no third atom bridges at over 80°. But two cations, or two anions, that have two N or O neighbours in common count as bonded only if they share a filled orbital near the gap. Formation energies have the Fermi level at the method's own valence edge, and exchange atoms with O₂ molecules. They leave out what the glass itself gained, where undoing the defect shows a gain. That as first relaxed is of the vacancy where it was made, with no search. An atom's spin or share is that in its Voronoi cell. Where a state lists contacts between the film's cations, two that have an N or O neighbour in common appear only if they share a filled orbital near the gap. A real bond can be missing from that list.", "charges_tried": ["+2", "+1", "0", "−1", "−2"], "site": "2 of 12", "place_angstrom": [2.38, 0.68, 3.57], "bonds_of_the_O_that_was_there_in_r2scan": "Si at 1.62, Si at 1.78 Å", "the_host_cells_atoms_by_number_of_bonds_in_r2scan": {"N": {"3": 44}, "O": {"2": 21, "3": 1}, "Si": {"4": 43, "5": 1}}, "structure_before_relaxing_made_from_the_r2scan_host": {"lattice_angstrom": [[11.263, -0.016, 0.034], [-0.017, 10.903, 0.056], [0.034, 0.056, 10.665]], "positions_angstrom": {"N1": [6.02, 0.72, 3.54], "N2": [8.65, 7.94, 7.77], "N3": [4.71, 7.51, 4.01], "N4": [7.74, 3.04, 8.18], "N5": [6.32, 3.41, 5.76], "N6": [2.37, 7.29, 5.45], "N7": [6.5, 10.7, 0.97], "N8": [9.62, 5.68, 1.91], "N9": [10.69, 3.6, 8.2], "N10": [6.73, 6.62, 5.93], "N11": [1.25, 10.53, 1.09], "N12": [2.36, 8.03, 0.31], "N13": [1.79, 3.39, 8.07], "N14": [4.74, 6.95, 9.86], "N15": [2.64, 7.97, 8.29], "N16": [6.69, 5.69, 8.48], "N17": [4.61, 8.49, 6.54], "N18": [7.08, 6.24, 0.83], "N19": [3.99, 10.61, 2.2], "N20": [11.16, 1.14, 9.6], "N21": [6.16, 3.87, 10.51], "N22": [10.05, 3.63, 3.53], "N23": [0.13, 8.1, 6.72], "N24": [7.45, 0.67, 6.04], "N25": [9.88, 1.01, 4.5], "N26": [3.45, 3.3, 0.99], "N27": [0.91, 2.76, 0.24], "N28": [10.05, 10.53, 7.37], "N29": [9.3, 9.41, 5.38], "N30": [0.41, 9.38, 9.29], "N31": [7.08, 8.58, 10.02], "N32": [9.05, 10.04, 9.87], "N33": [0.37, 3.45, 5.36], "N34": [3.88, 5.75, 7.33], "N35": [4.93, 4.99, 4.56], "N36": [2.87, 6.47, 2.73], "N37": [0.07, 6.18, 4.13], "N38": [4.34, 9.75, 10.13], "N39": [4.14, 2.52, 3.79], "N40": [4.3, 4.11, 8.98], "N41": [4.5, 10.82, 5.25], "N42": [9.05, 2.83, 6.14], "N43": [6.81, 9.15, 4.66], "N44": [0.33, 7.7, 1.61], "O45": [0.87, 5.58, 6.73], "O46": [2.13, 9.99, 6.81], "O47": [8.67, 4.71, 10.08], "O48": [5.34, 8.25, 1.4], "O49": [2.15, 9.01, 3.32], "O50": [10.62, 1.09, 1.84], "O51": [9.45, 7.24, 10.31], "O52": [1.65, 5.37, 0.57], "O53": [4.24, 11.06, 7.78], "O54": [6.55, 0.19, 8.98], "O55": [9.15, 7.69, 3.39], "O56": [7.66, 3.94, 2.01], "O57": [3.64, 3.22, 6.32], "O58": [5.13, 4.85, 2.14], "O59": [8.9, 5.35, 7.1], "O60": [8.79, 10.11, 2.89], "O61": [8.21, 1.54, 2.19], "O62": [4.5, 1.57, 9.88], "O63": [5.68, 2.27, 1.63], "O64": [7.86, 5.13, 4.17], "O65": [1.39, 3.97, 2.74], "Si66": [9.17, 3.78, 7.54], "Si67": [4.98, 9.83, 1.1], "Si68": [5.76, 7.96, 5.31], "Si69": [3.78, 10.08, 6.59], "Si70": [7.27, 4.25, 9.29], "Si71": [7.35, 10.28, 10.2], "Si72": [10.47, 6.95, 2.75], "Si73": [2.31, 10.43, 2.49], "Si74": [4.16, 0.69, 3.67], "Si75": [7.44, 2.35, 6.53], "Si76": [3.55, 8.22, 9.74], "Si77": [7.74, 6.49, 7.34], "Si78": [1.84, 6.79, 1.35], "Si79": [8.65, 8.37, 9.45], "Si80": [8.77, 5.95, 0.44], "Si81": [2.97, 7.76, 3.92], "Si82": [6.52, 4.7, 1.21], "Si83": [4.6, 3.12, 10.29], "Si84": [6.26, 10.78, 5.0], "Si85": [4.7, 3.4, 5.12], "Si86": [1.82, 3.86, 1.15], "Si87": [3.39, 7.29, 6.86], "Si88": [8.44, 8.99, 4.02], "Si89": [8.8, 4.58, 2.96], "Si90": [10.44, 10.63, 9.03], "Si91": [3.3, 4.08, 7.65], "Si92": [0.54, 2.77, 9.19], "Si93": [6.69, 1.04, 2.08], "Si94": [9.17, 0.13, 5.87], "Si95": [4.92, 0.19, 9.16], "Si96": [4.42, 5.98, 3.3], "Si97": [4.96, 5.7, 8.7], "Si98": [6.57, 5.06, 5.15], "Si99": [0.39, 1.11, 0.57], "Si100": [9.43, 0.71, 2.86], "Si101": [6.05, 7.44, 0.16], "Si102": [0.29, 4.42, 3.88], "Si103": [0.62, 4.0, 6.96], "Si104": [0.92, 8.96, 0.34], "Si105": [0.73, 6.83, 5.68], "Si106": [1.29, 8.92, 7.8], "Si107": [9.85, 8.82, 6.84], "Si108": [4.48, 3.11, 2.29], "Si109": [10.15, 2.64, 4.91]}}, "gap_in_hse06_ev": 4.63, "gap_in_r2scan_ev": 3.67, "levels": [{"charges": "+2/+1", "above_valence_edge_in_hse06_ev": 2.01, "below_conduction_edge_in_hse06_ev": 2.61, "above_valence_edge_in_r2scan_ev": 1.23}, {"charges": "+1/0", "above_valence_edge_in_hse06_ev": 0.36, "below_conduction_edge_in_hse06_ev": 4.27, "above_valence_edge_in_r2scan_ev": -0.16}, {"charges": "0/−1", "above_valence_edge_in_hse06_ev": 3.99, "below_conduction_edge_in_hse06_ev": 0.64, "above_valence_edge_in_r2scan_ev": 3.53, "notes_on_hse06": ["Here a carrier lies mainly on the film's atoms beyond the defect's first neighbours at charge −1, in a trap that the film has anyway or that the defect made, or the defect has moved."]}, {"charges": "−1/−2", "above_valence_edge_in_hse06_ev": 4.15, "below_conduction_edge_in_hse06_ev": 0.47, "above_valence_edge_in_r2scan_ev": 3.06, "notes_on_hse06": ["Here a carrier lies mainly on the film's atoms beyond the defect's first neighbours at charge −1, in a trap that the film has anyway or that the defect made, or the defect has moved."]}, {"charges": "+2/0", "above_valence_edge_in_hse06_ev": 1.19, "below_conduction_edge_in_hse06_ev": 3.44, "above_valence_edge_in_r2scan_ev": 0.53}], "vertical_levels": [{"from_charge": "+1", "to_charge": "+2", "above_valence_edge_in_hse06_ev": -0.61, "below_conduction_edge_in_hse06_ev": 5.23, "notes_on_hse06": ["Here it lies within the valence band."]}, {"from_charge": "+1", "to_charge": "0", "above_valence_edge_in_hse06_ev": 3.56, "below_conduction_edge_in_hse06_ev": 1.06}, {"from_charge": "0", "to_charge": "+1", "above_valence_edge_in_hse06_ev": -0.54, "below_conduction_edge_in_hse06_ev": 5.17, "notes_on_hse06": ["Here it lies within the valence band."]}, {"from_charge": "−2", "to_charge": "−1", "above_valence_edge_in_hse06_ev": 2.46, "below_conduction_edge_in_hse06_ev": 2.17}], "u_by_charge_in_hse06_ev": {"+1": -1.65}, "neutral_formation_energy_as_first_relaxed_in_hse06_ev": 5.32, "neutral_formation_energy_as_first_relaxed_in_r2scan_ev": 5.44, "gained_by_the_glass_itself_in_hse06_ev": 0.51, "gained_by_the_glass_itself_in_r2scan_ev": 0.48, "states_in_hse06": [{"charge": "+2", "unpaired_electrons": 0, "lowest_of_the_charges_tried_at_fermi_levels": "below 1.19 eV", "correction_included_in_hse06_ev": 0.9, "unpaired_electrons_tried_in_either_method": [0], "starts": {"HSE06": 1, "r²SCAN": 10}, "largest_force_ev_per_angstrom": 0.007, "relaxed_positions_of_atoms_that_moved_over_0.15_angstrom": {"N1": [6.18, 0.5, 3.53], "N3": [4.65, 7.32, 4.1], "N5": [6.26, 3.27, 5.65], "N7": [6.56, 10.87, 0.94], "N10": [6.59, 6.38, 5.87], "N12": [2.45, 8.29, 0.56], "N18": [7.22, 6.34, 0.67], "N26": [3.56, 3.42, 1.24], "N35": [4.89, 4.49, 3.97], "N39": [3.95, 2.11, 3.92], "N40": [4.18, 4.21, 9.16], "N41": [4.6, 10.66, 5.26], "N43": [6.86, 8.98, 4.72], "O48": [5.45, 8.38, 1.43], "O58": [5.18, 5.53, 1.79], "O61": [8.3, 1.64, 2.29], "O63": [5.74, 2.38, 1.93], "Si67": [5.12, 9.94, 1.1], "Si73": [2.5, 9.76, 1.9], "Si74": [4.48, 0.47, 3.67], "Si80": [8.85, 5.97, 0.32], "Si82": [6.52, 4.89, 1.14], "Si83": [4.6, 3.2, 10.44], "Si84": [6.38, 10.62, 5.07], "Si85": [4.6, 3.15, 5.16], "Si96": [4.39, 5.97, 3.11], "Si98": [6.56, 4.86, 4.97], "Si104": [0.78, 8.95, 0.26], "Si108": [4.48, 3.09, 2.63]}}, {"charge": "+1", "unpaired_electrons": 1, "carriers": "on or beside the defect", "correction_included_in_hse06_ev": 0.22, "atoms_with_most_spin": [{"atom": "Si73", "spin": 0.66, "from_where_the_vacancy_was_made_angstrom": 1.6, "bonds": "O at 1.65, N at 1.74, N at 1.75 Å"}], "unpaired_electrons_tried_in_either_method": [1], "starts": {"HSE06": 1, "r²SCAN": 16}, "largest_force_ev_per_angstrom": 0.015, "relaxed_positions_of_atoms_that_moved_over_0.15_angstrom": {"N1": [6.26, 0.66, 3.56], "N19": [3.96, 10.76, 2.27], "Si74": [4.56, 0.68, 3.66], "Si84": [6.39, 10.72, 5.07]}}, {"charge": "0", "unpaired_electrons": 0, "carriers": "on or beside the defect", "lowest_of_the_charges_tried_at_fermi_levels": "above 1.19 eV and below 3.99 eV", "formation_energy_in_hse06_ev": 3.93, "formation_energy_in_r2scan_ev": 4.12, "N_or_O_atoms_that_moved_over_1.2_angstrom_and_may_have_moved_the_defect": 1, "shortest_new_or_shortened_unbridged_contacts_between_the_films_cations": ["Si67–Si73 at 2.36 Å"], "other_minima": [{"uncorrected_energy_over_this_in_hse06_ev": 1.9, "unpaired_electrons": 0}], "unpaired_electrons_tried_in_either_method": [0, 2], "starts": {"HSE06": 3, "r²SCAN": 19}, "largest_force_ev_per_angstrom": 0.034, "relaxed_positions_of_atoms_that_moved_over_0.15_angstrom": {"N1": [5.98, 0.56, 3.55], "N7": [6.35, 10.61, 0.97], "N11": [1.38, 10.53, 0.95], "N19": [3.19, 11.74, 2.74], "N35": [5.05, 5.05, 4.44], "N39": [4.16, 2.55, 3.97], "N41": [4.54, 10.78, 5.39], "O49": [2.48, 9.26, 3.31], "O50": [10.58, 0.96, 1.77], "O56": [7.5, 4.0, 2.2], "O58": [5.08, 5.35, 1.91], "O63": [5.46, 2.12, 1.65], "O64": [8.0, 5.27, 4.25], "Si67": [4.83, 9.66, 1.02], "Si73": [2.78, 10.27, 2.02], "Si74": [4.32, 0.85, 4.01], "Si85": [4.77, 3.55, 5.15], "Si108": [3.96, 2.36, 2.29]}}, {"charge": "−1", "unpaired_electrons": 1, "carriers": "some trapped elsewhere in the film", "lowest_of_the_charges_tried_at_fermi_levels": "above 3.99 eV and below 4.15 eV", "formation_energy_in_hse06_ev": 7.92, "formation_energy_in_r2scan_ev": 7.65, "correction_included_in_hse06_ev": 0.29, "N_or_O_atoms_that_moved_over_1.2_angstrom_and_may_have_moved_the_defect": 1, "shortest_new_or_shortened_unbridged_contacts_between_the_films_cations": ["Si67–Si73 at 2.35 Å"], "atoms_with_most_spin": [{"atom": "Si104", "spin": 0.51, "from_where_the_vacancy_was_made_angstrom": 4.5, "bonds": "N at 1.78, N at 1.83, N at 1.90, N at 2.16 Å"}, {"atom": "N44", "spin": 0.11, "from_where_the_vacancy_was_made_angstrom": 4.8, "bonds": "Si at 1.67, Si at 1.70, Si at 2.16 Å"}], "other_minima": [{"uncorrected_energy_over_this_in_hse06_ev": 0.51, "unpaired_electrons": 1, "carriers": "on or beside the defect"}], "unpaired_electrons_tried_in_either_method": [1], "starts": {"HSE06": 2, "r²SCAN": 32}, "largest_force_ev_per_angstrom": 0.019, "relaxed_positions_of_atoms_that_moved_over_0.15_angstrom": {"N1": [6.01, 0.57, 3.53], "N7": [6.37, 10.62, 0.94], "N11": [1.5, 10.63, 0.9], "N19": [3.22, 11.75, 2.76], "N30": [0.41, 9.46, 9.11], "N35": [5.05, 5.06, 4.46], "N39": [4.2, 2.56, 3.97], "N41": [4.6, 10.81, 5.4], "N44": [0.36, 7.67, 1.85], "O49": [2.52, 9.28, 3.31], "O53": [4.12, 11.1, 7.84], "O56": [7.49, 3.98, 2.19], "O58": [5.09, 5.33, 1.93], "O63": [5.48, 2.12, 1.64], "O64": [7.99, 5.21, 4.26], "Si67": [4.85, 9.67, 1.02], "Si73": [2.81, 10.29, 2.0], "Si74": [4.36, 0.86, 4.0], "Si85": [4.76, 3.56, 5.16], "Si104": [0.77, 9.08, 0.27], "Si108": [3.97, 2.36, 2.29]}}, {"charge": "−2", "unpaired_electrons": 0, "carriers": "on or beside the defect", "lowest_of_the_charges_tried_at_fermi_levels": "above 4.15 eV", "formation_energy_in_hse06_ev": 12.08, "formation_energy_in_r2scan_ev": 10.72, "correction_included_in_hse06_ev": 1.02, "N_or_O_atoms_that_moved_over_1.2_angstrom_and_may_have_moved_the_defect": 1, "shortest_new_or_shortened_unbridged_contacts_between_the_films_cations": ["Si67–Si73 at 2.38 Å"], "other_minima": [{"uncorrected_energy_over_this_in_hse06_ev": 0.37, "unpaired_electrons": 0, "carriers": "some trapped elsewhere in the film"}], "unpaired_electrons_tried_in_either_method": [0], "starts": {"HSE06": 2, "r²SCAN": 40}, "largest_force_ev_per_angstrom": 0.015, "relaxed_positions_of_atoms_that_moved_over_0.15_angstrom": {"N1": [6.72, 0.88, 3.64], "N7": [6.34, 10.56, 1.03], "N11": [1.37, 10.48, 0.92], "N19": [2.99, 11.79, 2.73], "N24": [7.38, 0.67, 6.19], "N25": [9.74, 1.05, 4.43], "N26": [3.47, 3.27, 1.14], "N35": [5.05, 5.01, 4.44], "N39": [4.08, 2.53, 4.02], "O49": [2.43, 9.21, 3.27], "O56": [7.49, 3.98, 2.21], "O57": [3.79, 3.27, 6.41], "O58": [5.07, 5.35, 1.91], "O61": [8.27, 1.42, 1.69], "O63": [5.48, 2.01, 1.64], "O64": [7.97, 5.27, 4.25], "Si67": [4.81, 9.69, 1.02], "Si73": [2.75, 10.3, 2.04], "Si74": [3.11, 1.07, 4.53], "Si83": [4.61, 3.1, 10.45], "Si108": [4.03, 2.19, 2.38]}}]}